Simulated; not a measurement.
{"material": "rutile TiO₂ with 1 Mg for Ti and 1 O vacancy in 8 formula units, in the lowest arrangement found, as a (001) film at −2% biaxial strain", "wanted": "its permittivity, soft modes and gap, as a capacitor's dielectric", "series": ["rutile TiO₂ with 1 Mg for Ti and 1 O vacancy in 8 formula units, in the lowest arrangement found, as a (hkl) film at −2% biaxial strain: the film's plane changes", "rutile TiO₂ with 1 Mg for Ti and 1 O vacancy in 8 formula units, in the lowest arrangement found, as a (001) film under biaxial strain: the strain changes"], "method": "Plane-wave PAW DFT in VASP 6.6.1 (a patched build, r10), at 0 K and without spin, in a neutral periodic cell, Ti₇MgO₁₅. It has a cutoff of 600 eV, mostly the GW potentials, a correction for Pulay stress, and 16 k-points, moved a quarter of a step off Γ. The learned potential PET-MAD relaxed all 5 distinct arrangements of the added and missing atoms, and the film keeps the stress-free cell's. It then searched for distortions from 33 shaken starts, and PBEsol relaxed its lowest minimum. The arrangements had two searches, of which the second and longer favoured symmetric ones, and replaced the first only if PBEsol put it 3 meV per formula unit lower. Each functional relaxed the atoms and the lattice itself, and went on downhill wherever a vibration at Γ was unstable, alone or with a strain, whose stiffness was taken from the learned potential. So only distortions with this cell's period were tried. The film is a bulk cell with no surfaces, which can stretch and shear out of its plane. Its strain is counted from the stress-free cell's lattice in the same functional, with the shear that its dopants' order gives it, and is positive in tension. Force constants are by central differences: along all 66 directions in PBEsol, and along the soft and polar ones (11 in r²SCAN+rVV10 and 14 in the LDA) in the others, with PBEsol's between the rest. Optical permittivities and Born charges are by perturbation theory, which VASP doesn't have for meta-GGAs. So each permittivity that is labelled r²SCAN+rVV10 has that functional's structure and forces, but PBEsol's optical part and Born charges on that structure. For fields of 1 MV/cm, the atoms are relaxed at fixed strain under the field's forces on their zero-field Born charges, with the symmetry that the field leaves. Gaps are on a finer mesh through Γ. A hybrid's is for the r²SCAN+rVV10 structure, as PBEsol's gap there plus the hybrid's change from it on a coarse mesh. The dielectric-dependent hybrid is PBE0 with its share of exact exchange set to 1 over PBEsol's mean optical permittivity there.", "definitions": "Permittivities are relative and at fixed strain, for one domain with classical ions at 0 K, and have no part from moving walls, hopping defects or carriers. a, b and c are the conventional axes of the ideal rutile structure, as this cell deforms them. Where it shears them, values along a, b and c are along the three perpendicular directions that lie nearest to them. A mean is a third of the trace. A numerical range is for every force constant being 0.1 eV/Å² stiffer or softer, and a permittivity is given as over a value where a direction that carries a dipole is too flat to resolve. The permittivity between two fields is the change in electric displacement over the change in field, each applied to the relaxed cell. An axis's soft mode is the lowest transverse vibration that gives at least a tenth of the ions' permittivity along it, or else the one that gives most. Where several give about a tenth, a slight change in the forces can change which that is. Even with no strain, a film's plane can split equal vibrations, and so their share. A negative frequency is an imaginary one. A polar distortion is one that allows a polarisation which the ions on their ideal sites wouldn't, and may be only a dopant's off-centring. Shifts are from the nearest ideal sites, less the anions' mean shift. Their polarisation has no part from the electrons, and includes that of the atoms that move around a dopant or vacancy, which isn't ferroelectricity. Space groups hold within 0.012 Å, and coordinations are Hoppe's effective ones. A cell's framework is the bonds of the cations on Ti's sites, up to 1.3 times each one's mean length. The cell counts as its phase while it keeps most of the ideal framework's bonds, gains few others, and keeps roughly its shape, so it may be tilted, distorted, or rebuilt around a dopant.", "known_errors": ["Against measurements, where the first method is judged by marks that were set beforehand. In these checks alone, a cell with any polar distortion counts as having a 1/ε of 0, since none of the measured crystals is ferroelectric.", "1/ε of rutile, anatase, SnO₂ and GeO₂ at room temperature, in r²SCAN+rVV10, PBEsol and the LDA: 7 values are off by a mean 27%, 31% and 21%, or with signs −23%, −31% and −19% (mark 20%). That misses.", "1/ε of rutile, titanates and BaZrO₃ under 50 K, in r²SCAN+rVV10, PBEsol and the LDA: 6 values are off by a mean 32%, 49% and 31%, or with signs −27%, −49% and −2.7% (mark 20%). That misses.", "1/ε between undoped oxides or their axes, in r²SCAN+rVV10, PBEsol and the LDA: 20 changes are off by 23%, 24% and 26% of their mean size (mark 50%); the sign is right in 20, 20 and 20 of 20 (mark 80%). That passes. Scored again afterwards, with each polar cell's own permittivity: 20 changes are off by 24%, 26% and 26% of their mean size; the sign is right in 20, 19 and 20 of 20.", "1/ε with doping or alloying, in rutile, perovskites and MgO, where Al in rutile has only a sign, in r²SCAN+rVV10, PBEsol and the LDA: 7 changes are off by 132%, 122% and 136% of their mean size (mark 50%); the sign is right in 8, 5 and 7 of 10 (mark 80%). That misses. Scored again afterwards, with each polar cell's own permittivity: 7 changes are off by 62%, 72% and 63% of their mean size; the sign is right in 8, 6 and 7 of 10.", "Anatase's soft mode under strain, with no measurement on strained rutile, in r²SCAN+rVV10, PBEsol and the LDA: 3 changes are off by 113%, 121% and 62% of their mean size (mark 50%); the sign is right in 3, 3 and 3 of 3 (mark 100%). That misses.", "SrTiO₃'s permittivity between ±1 MV/cm at room temperature, from a fit that is probably extrapolated, and which of two directions in rutile a field lowers more, in r²SCAN+rVV10, PBEsol and the LDA: 1 value is off by 39%, 54% and 17%, or with signs 39%, 54% and 17% (mark 30%); the sign is right in 1, 1 and 1 of 1 (mark 100%). That misses.", "Undoped oxides' soft modes at room temperature, in r²SCAN+rVV10, PBEsol and the LDA: 11 values are off by a mean 17%, 27% and 15%, or with signs −14%, −27% and −9% (mark 15%). That misses.", "Lattice constants from rutile to RuO₂, IrO₂ and SnO₂, in r²SCAN+rVV10, PBEsol and the LDA: 6 changes are off by 10%, 17% and 16% of their mean size (mark 20%); the sign is right in 6, 6 and 6 of 6 (mark 100%). That passes.", "Undoped oxides' lattice constants at room temperature, in r²SCAN+rVV10, PBEsol and the LDA: 12 values are off by a mean 0.2%, 0.3% and 1.2%, or with signs −0.2%, −0.3% and −1.2% (mark 0.5%). That passes.", "Undoped oxides' optical permittivity, which for the first method is PBEsol's on its structure, in r²SCAN+rVV10, PBEsol and the LDA: 7 values are off by a mean 15%, 16% and 15%, or with signs 15%, 16% and 15% (mark 10%). That misses.", "Undoped oxides' gaps, mostly optical ones, in HSE06, the dielectric-dependent hybrid, r²SCAN+rVV10, PBEsol and the LDA: 18 values are off by a mean 8%, 6%, 29%, 42% and 40%, or with signs −2.6%, 3.0%, −29%, −42% and −40% (mark 10%); 11 changes are off by 38%, 20%, 38%, 48% and 43% of their mean size (mark 50%); the sign is right in 10, 11, 10, 9 and 10 of 11 (mark 80%). That passes.", "Undoped rutile TiO₂ is much too soft here. Its permittivity in r²SCAN+rVV10 is about 270 along a and 440 along c, against a measured 90 and 167 at room temperature, and 115 and 251 at 4 K (Samara and Peercy). So it probably turns polar too readily with strain or dopants. In PBEsol even the stress-free crystal distorts, by its vibration at (½, ½, ¼), which the real one doesn't.", "A ferroelectric cell's permittivity is that of one frozen domain. So a dopant or strain that makes it more polar can lower it here, and yet raise it at room temperature, by bringing the Curie point nearer. No such permittivity has a check against measurements.", "A finer k-mesh moved a soft mode's force constant by up to 0.1 eV/Å² in rutile, anatase and SrTiO₃, which is about 3% of a permittivity of 100, and 30% of one of 1,000. Equivalent axes can differ by as much. Four cases were repeated whole on finer meshes, which moved their gaps by under 1%.", "In the first 63 repeats in Quantum ESPRESSO, with other potentials, PBEsol's 1/ε differed by a median 3%. Soft crystals differed more: KTaO₃'s permittivity was about 330 here and 2,500 there, and BaO's 109 and 75.", "A doped cell is one arrangement, and not an average over them. So the arrangement, and the cell's shape, can decide the sign of a change, and of a trend with the share.", "The learned potential slightly favours polar forms. Of the first 135 cells that were searched again from another seed, two ended lower, by 1 and 4 meV per formula unit. "], "doubts": ["Some of these results are doubtful; see the notes after them."], "static_permittivity_normal_to_the_film": {"r²SCAN+rVV10": 83.7, "PBEsol": 106, "LDA": 74.7}, "static_permittivity_along_a_b_c": {"r²SCAN+rVV10": [63.4, 63.4, 83.7], "PBEsol": [89.2, 89.2, 106], "LDA": [61.3, 61.3, 74.7]}, "mean_static_permittivity": {"r²SCAN+rVV10": 70.2, "PBEsol": 94.7, "LDA": 65.7}, "principal_static_permittivities": {"r²SCAN+rVV10": [60.9, 63.8, 85.8], "PBEsol": [66.7, 108, 109], "LDA": [54.5, 66.6, 76.1]}, "optical_permittivity_along_a_b_c": {"PBEsol on the r²SCAN+rVV10 structure": [6.22, 6.22, 6.87], "PBEsol": [6.18, 6.18, 6.85], "LDA": [6.25, 6.25, 6.92]}, "normal to the film": {"static_permittivity's_numerical_range": {"r²SCAN+rVV10": [80.9, 86.8], "PBEsol": [101, 111], "LDA": [72.6, 77.0]}, "permittivity_between_fields_of_±1_MV_per_cm": {"r²SCAN+rVV10": 80.4, "PBEsol": 99.4, "LDA": 73.1}, "polarisation_gained_in_each_field_uC_per_cm2": {"r²SCAN+rVV10": [7.15, 6.91], "PBEsol": [9.31, 8.12], "LDA": [6.51, 6.26]}, "energy_stored_in_each_field_J_per_cm3": {"r²SCAN+rVV10": [3.48, 3.34], "PBEsol": [4.55, 3.84], "LDA": [3.21, 3.06]}}, "soft_mode_along_a_b_c_per_cm": {"r²SCAN+rVV10": [53, 53, 121], "PBEsol": [29, 29, 91], "LDA": [49, 49, 131]}, "its_share_of_the_ions'_permittivity": {"r²SCAN+rVV10": [0.1, 0.1, 0.3], "PBEsol": [0.32, 0.32, 0.15], "LDA": [0.13, 0.13, 0.46]}, "the_cell's_lowest_and_highest_optical_vibration_per_cm": {"PBEsol": [29, 856]}, "gap_eV": {"r²SCAN+rVV10": 2.58, "PBEsol": 2.19, "LDA": 2.19, "HSE06": 3.78, "dielectric-dependent hybrid": 3.62}, "dielectric-dependent_hybrid's_share_of_exact_exchange": 0.155, "space_group": {"r²SCAN+rVV10": "Cm, whose arrangement is itself polar", "PBEsol": "Cm, whose arrangement is itself polar", "LDA": "Cm, whose arrangement is itself polar"}, "a_b_c_A": {"r²SCAN+rVV10": [4.507, 4.507, 3.024], "PBEsol": [4.518, 4.518, 3.016], "LDA": [4.474, 4.474, 2.995]}, "angles_deg": {"r²SCAN+rVV10": [90.0, 90.0, 88.5], "PBEsol": [89.9, 89.9, 88.4], "LDA": [89.9, 89.9, 88.5]}, "volume_per_formula_unit_A3": {"r²SCAN+rVV10": 30.71, "PBEsol": 30.77, "LDA": 29.97}, "mean_polar_shift_of_Ti_along_a_b_c_A": {"r²SCAN+rVV10": [0.005, 0.005, -0.094], "PBEsol": [0.006, 0.006, -0.103], "LDA": [0.007, 0.007, -0.094]}, "polarisation_of_the_ions'_shifts_by_formal_charges_uC_per_cm2": {"r²SCAN+rVV10": 15.5, "PBEsol": 17.1, "LDA": 15.9}, "as_a_film": {"normal_along_a_b_c": [0.0, 0.0, 1.0], "mean_stress_in_the_plane_GPa": {"r²SCAN+rVV10": -6.7, "PBEsol": -6.2, "LDA": -6.8}, "energy_over_the_stress-free_cell_meV_per_formula_unit": {"r²SCAN+rVV10": 25.2, "PBEsol": 23.7, "LDA": 25.1}}, "what_explains_them_in_r²SCAN+rVV10": {"by_element": {"Mg": {"mean_bond_A": 1.969, "shortest_bond_A": 1.937, "coordination": 4.9, "largest_shift_A": 0.14, "mean_PBEsol_born_charge_along_a_b_c_e": [2.38, 2.38, 2.36]}, "Ti": {"mean_bond_A": 1.921, "shortest_bond_A": 1.755, "coordination": 5.5, "largest_shift_A": 0.39, "mean_PBEsol_born_charge_along_a_b_c_e": [5.67, 5.67, 6.41]}, "O": {"largest_shift_A": 0.2, "mean_PBEsol_born_charge_along_a_b_c_e": [-2.81, -2.81, -3.15]}}, "framework's_bonds": {"ideal": 45, "lost": 0, "new": 0}, "cations_on_the_sites_beside_each_anion_vacancy": ["Mg Ti Ti"], "valence_edge": {"over_the_mean_potential_at_the_oxygen_cores_eV": 122.64, "elements'_shares": {"O": 0.98}}, "conduction_edge": {"over_the_mean_potential_at_the_oxygen_cores_eV": 125.22, "elements'_shares": {"Ti": 0.93, "O": 0.07}}}, "changes": {"from": "rutile TiO₂ with 1 Mg for Ti and 1 O vacancy in 8 formula units, in the lowest arrangement found, as a (001) film at 0% biaxial strain", "1000 over the static permittivity normal to the film": {"r²SCAN+rVV10": 1.7, "PBEsol": 2.3, "LDA": 1.7, "methods_agree_on_the_sign": "yes"}, "1000 over the mean static permittivity": {"r²SCAN+rVV10": 1.5, "PBEsol": 1.0, "LDA": 1.0, "methods_agree_on_the_sign": "yes"}, "the permittivity between fields of ±1 MV/cm normal to the film": {"r²SCAN+rVV10": -12.9, "PBEsol": -19.6, "LDA": -9.1, "methods_agree_on_the_sign": "yes"}, "the gap, in eV": {"r²SCAN+rVV10": 0.0, "PBEsol": -0.02, "LDA": 0.0, "HSE06": 0.0, "dielectric-dependent hybrid": -0.03, "methods_agree_on_the_sign": "too close to tell"}}, "r²SCAN+rVV10_structure": {"cell_A": [[4.565, 4.565, 0.004], [4.449, -4.449, 0.0], [-4.508, -0.059, -6.051]], "fractional_positions": {"Mg": "0.3535 0.8625 0.7251", "Ti": "0.1226 0.6317 0.2635; 0.8928 0.3895 0.7790; 0.2381 0.2550 0.5099; 0.6230 0.1471 0.2941; 0.0603 0.0007 0.0014; 0.7404 0.7478 0.4955; 0.4973 0.4943 0.9885", "O": "0.3767 0.1806 0.7472; 0.3767 0.5666 0.7472; 0.0308 0.7392 0.4784; 0.4394 0.7378 0.4756; 0.1104 0.3096 0.2361; 0.1104 0.9265 0.2361; 0.1978 0.4995 0.9989; 0.8727 0.0700 0.7563; 0.8727 0.6864 0.7563; 0.5506 0.2554 0.5108; 0.9443 0.2546 0.5091; 0.6278 0.4183 0.2430; 0.3373 0.0035 0.0071; 0.6278 0.8247 0.2430; 0.8015 0.4989 0.9979"}}, "notes_on_the_results": {"doubts": ["In r²SCAN+rVV10, PBEsol and the LDA the cell is polar, so its permittivity may be a frozen ferroelectric's, and far from that at room temperature."]}, "run_times": ["a search with the learned potential PET-MAD, 2 runs (23 atoms): 61 to 64 s each on 16 vCPUs (AMD EPYC, Intel Xeon).", "a search with the learned potential PET-MAD (23 atoms): 130 s on 32 vCPUs (AMD EPYC).", "PBEsol relaxation in VASP, 6 runs (23 atoms): 210 to 376 s each on 16 vCPUs (AMD EPYC).", "PBEsol forces on displaced atoms in VASP, 12 runs (23 atoms): 739 to 1,356 s each on 16 vCPUs (AMD EPYC, Intel Xeon).", "r²SCAN+rVV10 relaxation in VASP, 2 runs (23 atoms): 918 to 1,300 s each on 16 vCPUs (AMD EPYC).", "PBEsol permittivity and Born charges by perturbation theory in VASP, 3 runs (23 atoms): 821 to 1,045 s each on 16 vCPUs (AMD EPYC, Intel Xeon).", "r²SCAN+rVV10 forces on displaced atoms in VASP, 9 runs (23 atoms): 649 to 1,089 s each on 16 vCPUs (AMD EPYC).", "r²SCAN+rVV10 relaxation under constant forces in VASP, 2 runs (23 atoms): 800 to 2,011 s each on 16 vCPUs (AMD EPYC).", "r²SCAN+rVV10 levels on a fine mesh in VASP (23 atoms): 290 s on 16 vCPUs (Intel Xeon).", "PBEsol relaxation under constant forces in VASP, 2 runs (23 atoms): 313 to 336 s each on 16 vCPUs (AMD EPYC).", "PBEsol levels on a fine mesh in VASP, 3 runs (23 atoms): 223 to 324 s each on 16 vCPUs (AMD EPYC).", "LDA relaxation in VASP, 2 runs (23 atoms): 350 to 546 s each on 16 vCPUs (AMD EPYC).", "LDA forces on displaced atoms in VASP, 4 runs (23 atoms): 150 to 1,009 s each on 16 vCPUs (AMD EPYC).", "LDA permittivity and Born charges by perturbation theory in VASP (23 atoms): 828 s on 16 vCPUs (AMD EPYC).", "LDA relaxation under constant forces in VASP, 2 runs (23 atoms): 195 to 267 s each on 16 vCPUs (AMD EPYC).", "LDA levels on a fine mesh in VASP (23 atoms): 223 s on 16 vCPUs (AMD EPYC).", "HSE06 single point in VASP, 2 runs (23 atoms): 485 to 557 s each on 32 vCPUs (AMD EPYC, Intel Xeon).", "dielectric-dependent hybrid single point in VASP (23 atoms): 665 s on 32 vCPUs (AMD EPYC)."]}